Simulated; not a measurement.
{"formula": "FeCoGa", "space_group": "P-3m1", "property": "magnetic moments under pressure", "method": {"name": "r²SCAN, from cells of slightly less and more volume with the shape and atoms relaxed, at 0 K", "program": "dft", "known_error": "In our tests of r²SCAN on three strongly magnetic metals, the net moment's fall with pressure was within 12% of the measured one in two of them, but three times too small in YFe₂, and in 29 crystals whose d ln m/d ln V was 1 or more, another meta-GGA found no magnetic order in half, and typically differed by a factor of two in the rest."}, "notes": ["The remaining notes are on the crystal's structure and ground state.", "r²SCAN puts the magnetic metals Cr, Fe and Co too low in energy beside many of their compounds, so one that has been made can seem unstable, most of all where that element is among its competing phases.", "r²SCAN can give a metal moments that are too large, or that the real one lacks, and can choose the wrong order."], "structure": {"cell": {"a": 4.084, "c": 4.968}, "sites": [["Fe", "1a", 0, 0, 0], ["Fe", "1b", 0, 0, 0.5], ["Co", "2d", "1/3", "2/3", 0.1831], ["Ga", "2d", "1/3", "2/3", 0.6932]], "relaxed_in": "r²SCAN", "starting_structure": "a calculated one from the Alexandria database"}, "values": {"log_moment_slope_with_log_volume": 0.82, "hydrostatic_bulk_modulus_GPa": 161}, "ground_state": {"method": "r²SCAN", "program": "dft", "energy_above_hull_meV_per_atom": 75, "magnetic_order": "ferromagnetic"}, "notes_on_the_results": {"notes": ["With 2% less and more volume (steps of 0.02 in ln V), and the shape and atoms relaxed, in the same magnetic order, the pressure changes by +3.33 and −3.09 GPa, which is a bulk modulus of 161 GPa. Each 1% of volume changes a by 0.33% and c by 0.35%.", "The integral of the spin density's size, which is 1.52 μB per atom, changes by −1.76% when squeezed and by +1.54% when stretched, so d ln m/d ln V is 0.82. The net moment changes by −0.067 and +0.056 μB per formula unit.", "The remaining notes are on the crystal's structure and ground state.", "The crystal's relaxation began in space group P6_3/mmc with 6 atoms in the primitive cell, and didn't keep that symmetry."]}, "run_times": {"this_property": ["r²SCAN relaxation in a fixed cell, 5 runs (12 atoms, 576 k-points, spin-polarised): from 17 s (2 steps) to 31 s (4 steps) on 16 vCPUs, summing to 1.9 min."]}}